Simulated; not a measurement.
{"formula": "La4Mg3Rh2", "space_group": "P2/m", "property": "Bader charges", "method": {"name": "r²SCAN, with Bader's analysis of the density", "program": "our DFT code", "known_error": "In our tests on over 100 crystals, our DFT code's and VASP's mean charges of an element differed by 0.01 e in the median, and by about 0.3 e at most, in perchlorates, where our DFT code's match a calculation with all the electrons."}, "notes": ["Sites are numbered by element in the order of the structure's list, and are given only where an element's atoms differ by 0.05 e or more.", "A Bader charge is not an oxidation state: in a salt it's usually smaller, and in an alloy it also counts how the atoms share the space.", "Our own script averages the atoms' charges, and gives any maximum of the density on a bond between two like atoms of a non-metal or metalloid to those atoms.", "Electrons between the atoms, as in an electride, count as an atom's unless the density has a maximum there."], "values": {"mean_charges_e": {"La": 1.01, "Mg": 0.01, "Rh": -2.04}, "charges_of_unlike_sites_e": {"La1": 0.82, "La2": 1.21, "Mg1": 0.22, "Mg2": -0.1}, "mean_basin_volumes_Å3": {"La": 27.8, "Mg": 25.9, "Rh": 31.1}}, "structure": {"cell": {"a": 7.82, "b": 3.926, "c": 8.594, "beta": 107.76}, "sites": [["La", "2m", 0.0818, 0, 0.7161], ["La", "2m", 0.3979, 0, 0.172], ["Mg", "1b", 0, 0.5, 0], ["Mg", "2n", 0.3045, 0.5, 0.5104], ["Rh", "2n", 0.3235, 0.5, 0.8705]], "relaxed_in": "r²SCAN", "starting_structure": "a calculated one, made by putting other elements into a structure from the Materials Project or the Crystallography Open Database and relaxing it with the learned potential PET-OMat"}, "ground_state": {"method": "r²SCAN", "program": "our DFT code", "energy_above_hull_meV_per_atom": 17, "magnetic_order": "none"}, "run_times": {"this_property": ["Our DFT code, r²SCAN single point with Bader charges (9 atoms, 336 k-points): 17 s on 16 vCPUs (AMD EPYC)."]}}